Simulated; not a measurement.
{"formula": "La2AgAl3Ge4", "space_group": "P-4m2", "property": "optical response and colour of a metal", "method": {"name": "r²SCAN", "program": "dft", "known_error": "In our tests on 21 metals, its reflectance near 633 nm missed the measured one by 4 percentage points in the median, but by 19 to 28 in copper, TiN and AuAl₂, and in an earlier test by 38 in VN."}, "notes": ["The spectrum is that of independent particles, without local fields or spin–orbit coupling. The free electrons' damping isn't calculated, but taken as 0.1 eV. The transitions between bands are smeared by 0.1 eV, and their lifetimes, which would smooth peaks and dips, are left out.", "A reflectance is a flat surface's at normal incidence, and the colour is that of its mirror reflection in daylight. They and ε are means over polarisations. The film is free-standing and has that mean ε, and the sunlight is AM1.5G. The sphere is far smaller than the wavelength, and a value for a range is a mean over photon energy.", "r²SCAN misplaces the f levels of La, so the transitions from or to them are unreliable.", "The lowest plasmon is taken as the first energy at which ε₁ rises through zero with an ε₂ under 2, or under 5 if that zero is sharp. The strongest peak of energy loss can lie far higher. Over 8 eV ε₁ often grazes zero, so the plasmon can be many eV wide, and another zero could have counted. Its energy hasn't been tested against measurement."], "structure": {"cell": {"a": 4.686, "c": 9.655}, "sites": [["La", "2g", 0, 0.5, 0.2547], ["Ag", "1a", 0, 0, 0], ["Al", "1b", 0.5, 0.5, 0], ["Al", "2g", 0, 0.5, 0.6104], ["Ge", "1c", 0.5, 0.5, 0.5], ["Ge", "1d", 0, 0, 0.5], ["Ge", "2g", 0, 0.5, 0.8675]], "relaxed_in": "r²SCAN", "starting_structure": "a calculated one from the Alexandria database"}, "values": {"unscreened_plasma_energy_of_free_electrons_eV": 5.04, "least_unscreened_plasma_energy_over_polarisations_eV": 1.82, "polarisation_of_plasmon_and_onset": "across c", "lowest_plasmon_eV": 13.93, "interband_onset_eV": null, "reflectance_percent": {"450 nm": 61, "550 nm": 59, "633 nm": 60, "650 nm": 60}, "permittivity_at_633_nm": {"ε1": -2.2, "ε2": 27}, "interband_ε2": {"0.5 eV": 50, "0.75 eV": 34, "1 eV": 31, "1.25 eV": 32, "1.5 eV": 29, "2 eV": 26, "3 eV": 17, "5 eV": 6.6}, "plasmonic_quality_−ε1/ε2_at_633_nm": 0.08, "colour_CIELAB": {"L*": 82, "a*": 1, "b*": -1, "C*": 1}, "sunlight_absorbed_by_an_opaque_piece_percent": 36, "daylight_through_a_10_nm_film_percent": 17, "width_of_hyperbolic_range_eV": 0.14, "absorption_of_a_small_sphere_in_water_um2_per_um3": {"400 to 700 nm": 12, "700 to 1350 nm": 4.0}, "mean_interband_ε2_from_800_to_2500_nm": 34}, "ground_state": {"method": "r²SCAN", "program": "dft", "energy_above_hull_meV_per_atom": 116, "magnetic_order": "none"}, "notes_on_the_results": {"notes": ["The free electrons' plasma energy is 5.04 eV (6.0 across c and 1.8 along c). The plasmon is given for light polarised across c, where the crystal conducts best. With the transitions between bands, the lowest plasmon lies at 13.93 eV, where that polarisation's ε₁ rises through zero and ε₂, with the free electrons' part, is 0.29.", "For light polarised across c, the ε₂ of the transitions between bands is already over 1 at 0.3 eV, the lowest energy that is looked at, so no onset is given. A clear window, in which it stays under 1 just above the plasmon, is looked for only where the plasmon lies under 5 eV.", "At 633 nm, by axis, ε is −4.8 + 25i across c and 3.2 + 30i along c. Depending on the polarisation, it reflects 61% across c and 59% along c, a contrast of 2 points.", "The absorption of a small sphere of it in water has no strong, clear peak between 0.5 and 5 eV, but rises to 80 μm² per μm³ by 5 eV. The sphere's plasmon needs ε₁ near −3.5 and a small ε₂.", "From 0.64 eV to 0.78 eV the crystal is hyperbolic: ε₁ is negative for one polarisation and positive for another, and in both larger in size than ε₂. The loss matters least at 0.71 eV, where ε is −58 + 51i across c and 28 + 25i along c. Its lower end is set by the positive ε₁, and just beyond it ε is 25 + 26i along c. Its upper end is set by the negative ε₁, and just beyond it ε is −44 + 45i across c."]}, "run_times": {"this_property": ["r²SCAN single point with independent-particle optics (10 atoms, 294 k-points, 147-point k-mesh for the optics, 140 bands, k·p interpolation between the k-points): 57 s on 4 vCPUs (AMD EPYC)."]}}